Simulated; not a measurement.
{"formula": "YbMn4Al8", "space_group": "I4/mmm", "property": "electric field gradients and quadrupole couplings", "method": {"name": "r²SCAN", "program": "dft", "known_error": "In our tests on 74 crystals, none a known magnet or with a U, 83 quadrupole couplings lay typically 10% from the measured ones, but small ones can be far off, and in four salts with nearly degenerate d orbitals Fe's Mössbauer splittings were mostly 1.6 to 3 times too large."}, "notes": ["The gradients are for atoms at rest. Vzz is the tensor's principal value of largest size. A coupling is the size of eQVzz/h, for the isotope's tabulated quadrupole moment Q (Stone, IAEA, INDC(NDS)-0833, 2021). A site's number counts its element's sites in the structure's order.", "Spin–orbit coupling is left out, which can move the gradients at and beside Yb. In our tests it moved some heavy elements' by next to nothing, and Bi's in Bi₂Se₃ by over half.", "The gradients are those of the magnetic state, whose order, uneven filling of the orbitals or slight distortion can give a site a gradient or an asymmetry that the structure's symmetry forbids. Where it makes a site's atoms differ, the largest is given. An NQR line leaves out the hyperfine field of that order, which would split it.", "The remaining notes are on the crystal's structure and ground state.", "r²SCAN binds trivalent Yb too weakly, by about 0.6 eV for each Yb atom beyond its usual error, and divalent YbCl₂ by 0.4, in our tests against measurement. It also puts Yb's filled 4f levels too high, which narrows the gap of a compound of divalent Yb or closes it.", "r²SCAN can give a metal moments that are too large, or that the real one lacks, and can choose the wrong order."], "caution": "Some of these results are doubtful; see the notes after them.", "structure": {"cell": {"a": 8.892, "c": 5.09}, "sites": [["Yb", "2a", 0, 0, 0], ["Mn", "8f", 0.25, 0.25, 0.25], ["Al", "8i", 0.3414, 0, 0], ["Al", "8j", 0.2789, 0.5, 0]], "relaxed_in": "r²SCAN", "starting_structure": "a calculated one from the Materials Project"}, "values": {"sites": {"Yb": {"Vzz_1e21_V_per_m2": null}, "Mn": {"Vzz_1e21_V_per_m2": -3.52, "asymmetry": 0.43, "isotope": "55Mn", "quadrupole_coupling_size_MHz": 28.1, "highest_NQR_line_MHz": 8.16}, "Al1": {"Vzz_1e21_V_per_m2": -2.22, "asymmetry": 0.14, "Vzz_axis": "at right angles to c", "isotope": "27Al", "quadrupole_coupling_size_MHz": 7.86, "highest_NQR_line_MHz": 2.35}, "Al2": {"Vzz_1e21_V_per_m2": 3.09, "asymmetry": 0.8, "Vzz_axis": "at right angles to c", "isotope": "27Al", "quadrupole_coupling_size_MHz": 11.0, "highest_NQR_line_MHz": 3.0}}}, "ground_state": {"method": "r²SCAN", "program": "dft", "energy_above_hull_meV_per_atom": 1, "magnetic_order": "antiferromagnetic"}, "notes_on_the_results": {"notes": ["In 10²¹ V/m², Vzz comes out as +3.14 (asymmetry 0.00) at Yb. That isn't given as a value, since the f shell may be partly filled, and this calculation can't be relied on for which of its orbitals are filled.", "By Löwdin's projections, Al1's p orbital along the axis of Vzz holds 0.85 electrons, and the two across it 0.70 each on average; Al2's p orbital along the axis of Vzz holds 0.66 electrons, and the two across it 0.85 each on average. These counts move charge from anions to cations, so they compare only between sites with like neighbours, and to about 0.03 electron. In our tests an imbalance of under 0.2 electron followed the gradient poorly.", "At Mn, a coarser mesh of k-points may change the gradient by up to a quarter, or by 0.04 × 10²¹ V/m² where it is small.", "The remaining notes are on the crystal's structure and ground state.", "A non-collinear magnetic order, of which none was calculated, is likely to be lower.", "Against the structure on which the magnetic orders were first compared, the lowest one's relaxation strains the crystal by up to 2.3%.", "Spin–orbit coupling takes the ground state's density of states at the Fermi level from 0.56 to 0.77 per eV per atom. So large a change may come from a sharp peak, and is then unreliable."]}, "run_times": {"this_property": ["r²SCAN single point with electric field gradients, 2 runs (26 atoms, spin-polarised): 55 s (250 k-points) and 65 s (128 k-points) on 16 vCPUs (AMD EPYC).", "r²SCAN single point (26 atoms, 250 k-points, spin-polarised): 67 s on 16 vCPUs (AMD EPYC).", "Together these used 50 vCPU-minutes."]}}